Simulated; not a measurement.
{"formula": "CuAuF5", "space_group": "P-1", "property": "altermagnetism and spin splitting", "method": {"name": "r²SCAN", "program": "dft", "known_error": "Its classing of a given order agreed with a second analysis for all 137 antiferromagnets in our tests, so it is as sure as the calculated order and structure."}, "notes": ["In the calculated order, spins are opposed in all of the Cu–Cu pairs at 3.72 Å and in none at 4.99 Å. The real crystal's pattern can be another.", "The values leave out spin–orbit coupling.", "The remaining notes are on the crystal's structure and ground state.", "r²SCAN can choose the wrong magnetic order, or give one to a crystal that really has none."], "caution": "The crystal's structure or ground state is in some doubt; see the notes after the results.", "values": {"is_altermagnet": false, "largest_spin_moment_within_a_sphere_μB": 0.75}, "structure": {"cell": {"a": 3.718, "b": 4.99, "c": 5.493, "alpha": 89.89, "beta": 83.06, "gamma": 71.29}, "sites": [["Cu", "1a", 0, 0, 0], ["Au", "1g", 0, 0.5, 0.5], ["F", "1d", 0.5, 0, 0], ["F", "2i", 0.1414, 0.6355, 0.1828], ["F", "2i", 0.1772, 0.7735, 0.6595]], "relaxed_in": "r²SCAN", "starting_structure": "a measured one from the Crystallography Open Database"}, "ground_state": {"method": "r²SCAN", "program": "dft", "energy_above_hull_meV_per_atom": 0, "magnetic_order": "antiferromagnetic"}, "notes_on_the_results": {"notes": ["It isn't an altermagnet, since a translation takes one spin's atoms to the other's, which makes the two spins' bands the same at every k-point. None of the orders that were searched is one.", "The remaining notes are on the crystal's structure and ground state.", "Without a U, the gap in r²SCAN of a compound with moments on an open d shell can be several times too narrow."]}}